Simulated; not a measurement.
{"formula": "Rb2CaSnBr6", "space_group": "P2_1/c", "property": "Bader charges", "method": {"name": "r²SCAN+rVV10, with Bader's analysis of the density", "program": "our DFT code", "known_error": "In our tests on over 100 crystals, our DFT code's and VASP's mean charges of an element differed by 0.01 e in the median, and by about 0.3 e at most, in perchlorates, where our DFT code's match a calculation with all the electrons."}, "notes": ["A Bader charge is not an oxidation state: in a salt it's usually smaller, and in an alloy it also counts how the atoms share the space.", "Our own script averages the atoms' charges, and gives any maximum of the density on a bond between two like atoms of a non-metal or metalloid to those atoms.", "The values leave out spin–orbit coupling.", "The remaining notes are on the crystal's structure and ground state.", "The gap of a halide in r²SCAN+rVV10 is typically 25 to 35% too narrow, by our tests.", "With spin–orbit coupling a gap in r²SCAN+rVV10 is usually too narrow, so it needn't be nearer the real one than the gap without."], "structure": {"cell": {"a": 7.619, "b": 8.188, "c": 13.528, "beta": 124.04}, "sites": [["Rb", "4e", 0.2806, 0.0831, 0.7498], ["Ca", "2a", 0, 0, 0], ["Sn", "2d", 0.5, 0, 0.5], ["Br", "4e", 0.1492, 0.0176, 0.2465], ["Br", "4e", 0.2289, 0.6974, 0.0475], ["Br", "4e", 0.3583, 0.1893, 0.0473]], "relaxed_in": "r²SCAN+rVV10", "starting_structure": "a calculated one from the Alexandria database"}, "values": {"mean_charges_e": {"Rb": 0.86, "Ca": 1.56, "Sn": 1.22, "Br": -0.75}, "mean_basin_volumes_Å3": {"Rb": 28.9, "Ca": 13.7, "Sn": 23.0, "Br": 42.1}}, "ground_state": {"method": "r²SCAN+rVV10", "program": "our DFT code", "energy_above_hull_meV_per_atom": 24, "magnetic_order": "none"}, "run_times": {"this_property": ["Our DFT code, r²SCAN+rVV10 single point with Bader charges (20 atoms, 60 k-points): 20 s on 16 vCPUs (Intel Xeon)."]}}